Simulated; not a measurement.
{"formula": "Hf2ON2", "space_group": "I4/mmm", "property": "point defect", "of": {"defect": "Sm on Hf's site"}, "method": {"name": "r²SCAN supercell at one k-point, searched from several starting structures in PBEsol, corrected for its size, and set against HSE06's band edges, with the 4f electrons of Sm held in the core, as many as Sm³⁺ has", "program": "VASP 6.6.1, with our DFT code for the band edges and the permittivity, and pydefect 0.10.1 for the correction", "known_error": "This sort of defect wasn't checked systematically, but donors' levels deeper than 0.1 eV were 0.4 eV from measured ones on average, and anion vacancies' 0.6 eV; any level at which the 4f shell of Sm gains or loses an electron is missing, and so is any charge that needs one, and localised holes were up to 0.8 eV too deep; formation energies were 0.5 eV off for Schottky and Frenkel pairs, nearly all in halides, and a like calculation of neutral oxygen vacancies was 0.8 eV off."}, "notes": ["Charges from +1 to −1 were calculated, in a supercell of 60 atoms whose images lie 10.9 Å apart. There, at one mean-value k-point, away from Γ, VASP relaxed six defect structures with PBEsol, and then, with r²SCAN, the best at each charge that the defect held. A relaxation stops, often at its first step in the second functional, once it is predicted to gain under 4 meV more in the first or 8 meV in the second, and that gain is counted. One that runs out of steps may have up to 50 meV left. The size correction (after Kumagai and Oba) uses a static permittivity of 6.4 to 15.0 by axis.", "The 4f electrons of Sm are held in the core, so any band edge, level or trapping that they would bring is left out.", "N₂ and O₂ are taken as no richer than at 1000 K and 1 bar, and all else is at 0 K.", "The remaining notes are on the crystal's structure and ground state.", "The gap in r²SCAN is typically 20 to 30% too narrow, by our tests."], "caution": "Some of these results are doubtful; see the notes after them.", "values": {"host_band_gap_eV": 3.02, "stable_charges": [0, -1], "further_charges_may_be_stable": true, "transition_levels": [{"charges": "0/-1", "above_valence_band_eV": 0.1, "below_conduction_band_eV": 2.93}], "formation_energy_with_fermi_level_at_valence_band_top_eV": {"+1": 4.15, "0": 3.7, "-1": 3.79}, "formation_energy_with_fermi_level_in_mid_gap_eV": 2.28, "growth_for_these_energies": {"favours_the_defect": "most", "chemical_potentials_from_elements_at_0_K_eV": {"Sm": -3.26, "Hf": -3.0}, "in_equilibrium_with": ["the phases into which the crystal would decompose, in its place", "N₂ gas at 1000 K and 1 bar", "solid Hf₃O₃N₂ from our own calculations", "solid SmHf₄N₆ from Alexandria"]}, "unpaired_electrons_outside_4f_shells": {"0": 1, "-1": 0}}, "structure": {"cell": {"a": 3.991, "c": 10.852}, "sites": [["Hf", "4e", 0, 0, 0.179], ["O", "2a", 0, 0, 0], ["N", "4d", 0, 0.5, 0.25]], "relaxed_in": "r²SCAN", "starting_structure": "a calculated one from the Open Quantum Materials Database"}, "ground_state": {"method": "r²SCAN", "program": "our DFT code", "energy_above_hull_meV_per_atom": 46, "magnetic_order": "none"}, "notes_on_the_results": {"notes": ["Aligned by the mean electrostatic potential, HSE06's valence-band top lies 0.43 eV below r²SCAN's, and its conduction-band bottom 0.21 eV above r²SCAN's, whose gap is 2.38 eV with the supercell's settings. These values leave out spin–orbit coupling, which hardly changes the ground state's gap. Unless it is said below, a deep level stays put while those edges move, so its depth changes by that edge's shift.", "At the level (0/−1) the hole is localised on and around one N (one with 3 Hf and 1 Sm neighbours), though it is at the point of spreading. Its energy is taken from the orbital that it empties, in the distorted cell with that orbital filled, since r²SCAN would spread it out, and moves with the valence-band top from r²SCAN to HSE06. In our tests holes that spread this far over their neighbours came out 0.2 to 0.3 eV too deep in a cell of the usual size. So this acceptor may really be shallow. It isn't known whether the defect can turn positive, since no starting structure put a second hole into the first one's distortion.", "At a charge of −1, it has 1 O at 2.12 Å and 4 N at 2.35 Å, where Hf had 1 O at 1.94 Å and 4 N at 2.14 Å. At a charge of 0 the defect has the localised hole. 22% of its orbital is on one N, with 26% in all on three more N, up to 5.6 Å away. The first N's 3 bonds to Hf, of 2.09 to 2.12 Å, lengthen by 0.09 Å, and its bond to Sm, of 2.35 Å, lengthens by 0.05 Å.", "These energies put the crystal 43 meV per atom above its competing phases of other formulas, so it is taken as level with them, which narrows the chemical potentials' range or fixes them.", "These further numbers aren't settled. The distortion that traps the hole costs 0.75 eV, so that its light would peak at 2.17 eV.", "At a charge of +1, where it isn't stable, the last carriers may be the band's own, which only so small a cell holds near the defect. Only the nearest neighbours are listed, so longer bonds may be left out. HSE06 often makes so wide a gap too narrow, by a few tenths of an eV or, in the widest, by over 2 eV, so levels may lie further from one edge or both than is given, and one just inside the true gap may be missed. The edges' error also passes into the formation energies of charged states, and of those with a shallow or localised carrier.", "The remaining notes are on the crystal's structure and ground state.", "The crystal's relaxation began in space group C2/m with 5 atoms in the primitive cell, and ended within 0.03 Å of the higher symmetry of space group I4/mmm.", "The crystal lies 46 meV per atom above another structure of this formula, one from the Materials Project in space group P1."]}, "run_times": {"this_property": ["Our DFT code, r²SCAN single point, 2 runs (5 atoms): 4 s (128 k-points) and 6 s (512 k-points) on 4 vCPUs (AMD EPYC).", "Our DFT code, HSE06 single point with band energies (5 atoms, 128 k-points, bands at 5 k-points): 42 s on 16 vCPUs (AMD EPYC).", "Our DFT code, r²SCAN single point with band energies (5 atoms, 243 k-points, bands at 4 k-points): 5 s on 4 vCPUs (AMD EPYC).", "Our DFT code, r²SCAN DFPT Γ-point phonons, permittivity and Born charges with their ground state (5 atoms, 192 k-points, 768-point k-mesh for the field's response in a reduced basis, 2,160-point k-mesh for the sum of the electric susceptibility): 2.3 min on 16 vCPUs (AMD EPYC).", "pydefect, finite-size charge corrections, 9 runs: 2 to 4 s each on 4 vCPUs, summing to 21 s.", "Its runs, timed or not, include those on the perfect crystal, and any on an element, but not those behind its hull of competing phases."]}}